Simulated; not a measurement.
{"formula": "Ni", "space_group": "Fm-3m", "property": "the elastic constants, and the bulk, shear and Young's moduli", "method": {"name": "small strains, starting from the crystal as relaxed in r²SCAN", "program": "our DFT code", "run_in": "r²SCAN", "as_run": ["Our DFT code strained the relaxed crystal, in r²SCAN."], "in_general": "The cell is strained slightly along each independent direction, its atoms are relaxed, and the elastic constants are read from the stresses, in the ground state's own method and magnetic order. The moduli are Hill's means for a dense polycrystal at 0 K. They say how a perfect crystal gives at first, and nothing of when it yields or breaks. Our DFT code, VASP or ABINIT gives the forces and stresses, and our own scripts fit the constants to them. Outside our DFT code they also relax the atoms, and they correct VASP's stress for its cutoff."}, "notes": ["Our DFT code strained the relaxed crystal, in r²SCAN."], "structure": {"cell": {"a": 3.478}, "sites": [["Ni", "4a", 0, 0, 0]], "relaxed_in": "r²SCAN", "starting_structure": "a measured one from the Crystallography Open Database"}, "values": {"bulk_modulus_in_GPa": 219, "shear_modulus_in_GPa": 108, "Young's_modulus_in_GPa": 279}, "notes_on_the_results": {"notes": ["Elastic constants in GPa (atoms relaxed under strains of about 2%): C₁₁ = 311, C₁₂ = 174, C₄₄ = 147.", "A polycrystal, by Hill's mean: bulk modulus 219 GPa, shear modulus 108 GPa, Young's modulus 279 GPa, Poisson's ratio 0.29."]}, "run_times": {"this_calculation": ["Our DFT code, r²SCAN relaxation in a fixed cell for the elastic constants, 2 runs (1 atom, 33×33×33 k-mesh, spin-polarised, 1 step): 24 to 33 s each on 16 vCPUs (AMD EPYC).", "Our DFT code, r²SCAN relaxation in a fixed cell for the elastic constants (1 atom, 33×33×33 k-mesh, spin-polarised, 1 step): 18 s on 4 vCPUs (AMD EPYC).", "Together these used 16 vCPU-minutes."]}}